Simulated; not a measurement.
{"formula": "Na2Ti6O13", "space_group": "C2/m", "property": "relaxed structure and ground state", "method": {"name": "PBEsol", "program": "dft", "in_general": "The crystal is relaxed with density functional theory in a plane-wave PAW code, using PBEsol, a GGA functional, with spin. DFT starts from a learned potential's guess (PET-MAD or PET-OMat) where that lies near the starting structure, and from the starting structure too where the guess goes far. A few collinear magnetic orders are tried wherever a moment survives, and the relaxation keeps the starting symmetry unless such an order lowers it. All this is at 0 K, for perfectly ordered crystals, without zero-point energy, spin–orbit coupling, a Hubbard U or long-range dispersion forces."}, "structure": {"cell": {"a": 15.071, "b": 3.727, "c": 9.168, "beta": 98.99}, "sites": [["Na", "4i", 0.4616, 0, 0.2654], ["Ti", "4i", 0.115, 0, 0.0964], ["Ti", "4i", 0.166, 0, 0.4358], ["Ti", "4i", 0.2276, 0, 0.7695], ["O", "2a", 0, 0, 0], ["O", "4i", 0.0698, 0, 0.292], ["O", "4i", 0.1265, 0, 0.6147], ["O", "4i", 0.1634, 0, 0.9138], ["O", "4i", 0.2406, 0, 0.2471], ["O", "4i", 0.2976, 0, 0.5708], ["O", "4i", 0.3561, 0, 0.8816]], "relaxed_in": "PBEsol", "starting_structure": "a measured one from the Crystallography Open Database", "before_relaxation": {"space_group": "C2/m", "cell": {"a": 15.11, "b": 3.744, "c": 9.169, "beta": 98.98}, "sites": [["Na", "4i", 0.4611, 0, 0.2658], ["Ti", "4i", 0.1144, 0, 0.0973], ["Ti", "4i", 0.1663, 0, 0.4364], ["Ti", "4i", 0.228, 0, 0.7709], ["O", "2a", 0, 0, 0], ["O", "4i", 0.0705, 0, 0.2924], ["O", "4i", 0.1266, 0, 0.6141], ["O", "4i", 0.1637, 0, 0.9132], ["O", "4i", 0.24, 0, 0.2447], ["O", "4i", 0.297, 0, 0.5713], ["O", "4i", 0.3567, 0, 0.883]]}}, "values": {"volume_Å3_per_atom": 12.11, "density_g_per_cm3": 3.53, "formation_energy_eV_per_atom": -2.967, "band_gap_eV": 3.08, "least_direct_gap_eV": 3.09, "magnetic_order": "none"}, "measured": ["Measured at an unlisted temperature: a = 15.110 Å, b = 3.744 Å, c = 9.169 Å and β = 98.98° (Kataoka et al., Chemistry of Materials, 2011; COD 4000748). The relaxed volume is 0.7% smaller. In the measured cell, the relaxed fractional coordinates put every atom within 0.03 Å of its measured place."], "notes_on_the_results": {"notes": ["Relaxed Na₂Ti₆O₁₃: space group C2/m, 21 atoms in the primitive cell, 12.11 Å³ per atom, 3.53 g/cm³", "Neighbours: Na has 10 O (4 at 2.46 to 2.63 and 6 at 2.96 to 3.31 Å) [2 more O at 3.63 to 3.70 Å]. Ti1, Ti2 and Ti3 have 6 O at 1.76 to 2.24 Å [TiO₆ octahedron, uneven bonds, angles 77 to 109°]. O1 has 2 Ti at 1.82 Å (180° apart) and 4 Na at 3.19 Å. O2 and O3 have 2 Ti at 1.80 to 2.01 Å (108 to 109° apart) and 2 Na at 2.46 to 2.63 Å. O4 has 2 Ti at 1.76 and 1.93 Å (169° apart) and 2 Na at 2.96 Å. O5 and O6 have 4 Ti at 1.94 to 2.24 Å. O7 has 3 Ti (2 at 1.92 and 1 at 2.05 Å). The shortest Ti–Ti distance is 3.06 Å, Na–Ti 3.38 Å and Na–Na 3.73 Å.", "Formation energy: −2.967 eV per atom, from bcc Na (space group Im-3m), ω-Ti (space group P6/mmm; PBEsol puts this form 14 meV per atom lower than hcp Ti) and O₂ molecules.", "Magnetism: no moments survive from a start with parallel spins.", "Band gap (PBEsol): 3.08 eV, indirect, from a point near k = (0.32, 0.42, −0.27) to a point near k = (1, 0.33, 0). The least direct gap is 3.09 eV, at a point near k = (1, 0.33, 0). Here k is in the reciprocal axes of the conventional cell."]}, "run_times": {"this_calculation": ["PBEsol single point, 2 runs (21 atoms): 15 s (48 k-points, spin-polarised) and 17 s (150 k-points) on 4 vCPUs (AMD EPYC).", "PBEsol relaxation (21 atoms, 48 k-points, 5 steps): 5 s on 16 vCPUs (AMD EPYC).", "PBEsol single point with band energies (21 atoms, 48 k-points, bands at 90 k-points): 8 s on 16 vCPUs (AMD EPYC).", "PBEsol single point with band energies, 2 runs (21 atoms, 48 k-points): 9 s (bands at 15 k-points) and 12 s (bands at 46 k-points) on 4 vCPUs (AMD EPYC).", "Together these used 7.0 vCPU-minutes."]}}